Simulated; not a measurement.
{"step": "NH2* + O* → NH* + OH*", "face": "Ni₂Al₃(10-11)", "about": "Part of a network of reactions for the thermal atomic layer deposition of Ni2Al3 on itself. The slab was cut from the crystal at rev-vdW-DF2's lattice (a = 4.023, c = 4.895 Å), and is 8.5 Å thick, with its lowest 56% of atoms held and Al outermost. In rev-vdW-DF2 it had the lowest surface energy of 27 endings of 9 low-index faces that aren't polar, each in its smallest cell, at chemical potentials midway between those of the film's equilibria with its two neighbouring solids. In rev-vdW-DF2's tests of this slab with Cl, CO and an adatom, a finer k-mesh than the energies' moved an energy of adsorption by up to 0.01 eV (0.9%), a wider cell (where the site was the same) by 0.01 eV (0.9%), and more held layers by 0.04 eV (2.9%), where the percentages are of those energies' mean size.", "method": "Plane-wave PAW DFT in our DFT code. rev-vdW-DF2 made the structures and vibrations, from starts that learned potentials proposed, and r²SCAN+rVV10, optB88-vdW and RPBE are single points on those structures. optB88-vdW is close kin to rev-vdW-DF2, so their agreement shows little, and RPBE has no dispersion, so it binds large fragments too weakly. A star marks what is adsorbed. Each fragment is alone in its cell on a clean face, where a film that grows is crowded and rough. Energies are electronic, with no zero-point energy unless they say so. The slab is Al60Ni30, with its lowest 50 atoms held, in a cell of 1.21 nm² by 25 Å, with a dipole correction. Its k-mesh is 2×2 shifted for structures and 3×3 for energies, which are extrapolated from a Gaussian smearing of 0.2 eV. Each energy had a search for lower electronic states. rev-vdW-DF2's also tested for a magnet, and the other methods have spin only where it found one. Wavenumbers are with the slab held still, so by the reduced mass the stretch of a bond to one of its atoms is too low, by up to about half where that atom is much the lighter. Reactants and products are each at their lowest found, and apart, from runs that aren't among those timed here. Atoms count as bonded within 1.22 times the sum of their covalent radii plus 0.1 Å, and hollows of different stacking aren't told apart.", "search": "The learned potential PET-MAD began 18 scans and 40 guesses with the bonds half made, and refined the lowest, which it also tried at 24 other places. Another learned potential climbed from 32 copies of the lowest tops. DFT tried 1 of the lowest paths, and a lower one may exist. Moves between sites and conformers are taken to be faster than the step. One calculator jumped between all these structures, which is the likely cause of any warning on its trajectory's energy.", "known_errors": ["Against 15 barriers of small molecules on Ru, Rh, Ir and NiAl, derived from measurements (three are those of functionals that match molecular beams, one of them RPBE), the mean absolute error was 0.41 eV (46% of the mean size) in rev-vdW-DF2, 0.50 (55%) in r²SCAN+rVV10, 0.35 (39%) in optB88-vdW and 0.16 (18%) in RPBE. On average rev-vdW-DF2 put the 7 from the gas 0.56 eV (77%) too low, the 5 splittings on the surface 0.29 eV (31%) too low and the 3 recombinations 0.28 eV (22%) too high. In rev-vdW-DF2, 29 differences between them of over 0.2 eV (0.87 on average) were 58% off, and 86% had the right sign. So rev-vdW-DF2 missed our pass mark (0.2 eV and 25%, with differences under 50% off and 85% right in sign). RPBE met it. Trends between faces are barely tested. No measured case had a halogen, a precursor or a large ligand, or was on Mo or a silicide.", "A random 162 steps were searched again on PET-MAD alone, about three times as hard and from another seed. In rev-vdW-DF2 its top was over 0.1 eV lower (about 14% of a typical barrier) in 24, and that much higher in 11. Only 10 of the lower ones were converged saddles that lead to the products, and those were at most 0.5 eV lower.", "As a test of the program alone, VASP made r²SCAN+rVV10 single points on the same structures for 1099 steps of smaller fragments without spin. Its barriers differed from our DFT code's by a mean 0.004 eV (0.6% of their mean size), and by at most 0.03."], "outcome": "The top is a saddle that was converged on DFT's forces, with a negative curvature along its mode. DFT relaxations from its two sides gave the structures before and after it. Those could stop at 0.05 eV/Å, so either may be a shelf and no true minimum.", "top_above_the_reactants_eV": {"rev-vdW-DF2": 1.16, "r²SCAN+rVV10": 1.26, "optB88-vdW": 1.18, "RPBE": 1.2, "range": "0.10 eV, 8% of their mean size (0.10 eV without RPBE)"}, "reaction_energy_eV": {"rev-vdW-DF2": 0.71, "r²SCAN+rVV10": 0.73, "optB88-vdW": 0.73, "RPBE": 0.7, "range": "0.03 eV, 4% of their mean size (0.02 eV without RPBE)", "signs": "agree"}, "rates": {"about": "By transition-state theory, at kT/h over the highest in free energy of the top and the two sides, with no tunnelling, diffusion or count of equivalent paths. Where two fragments meet, a constant is per site, and is to be multiplied by both coverages. The adsorbate's atoms vibrate harmonically on a rigid slab, with imaginary modes and those under 50 cm⁻¹ raised to that, which understates the entropy of what is loosely bound.", "°C": [200, 300, 400], "forward": {"rev-vdW-DF2_zero_point_change_to_the_top_eV": -0.13, "rev-vdW-DF2_prefactor_over_the_top_at_300_°C_per_s": "4.3e+12", "log10_rate_constant_per_s": {"rev-vdW-DF2": [1.6, 3.5, 4.9], "r²SCAN+rVV10": [0.6, 2.7, 4.2], "optB88-vdW": [1.4, 3.4, 4.8], "RPBE": [1.1, 3.2, 4.6], "range": [1.0, 0.8, 0.7], "range_without_RPBE": [1.0, 0.8, 0.7]}}, "backward": {"rev-vdW-DF2_zero_point_change_to_the_top_eV": -0.08, "rev-vdW-DF2_prefactor_over_the_top_at_300_°C_per_s": "2.9e+12", "log10_rate_constant_per_s": {"rev-vdW-DF2": [8.6, 9.3, 9.7], "r²SCAN+rVV10": [7.8, 8.6, 9.1], "optB88-vdW": [8.6, 9.3, 9.7], "RPBE": [8.0, 8.8, 9.3], "range": [0.8, 0.7, 0.6], "range_without_RPBE": [0.8, 0.7, 0.6]}}}, "in_rev-vdW-DF2": {"apart": {"NH2*": "N to 2 Al", "O*": "O to 3 Al", "NH*": "N to 3 Al", "OH*": "O to 2 Al"}, "along_the_path": {"before": {"eV_against_the_top_on_the_structures_mesh": -0.43, "parting_N1–H3_Å": 1.04, "forming_H3–O4_Å": 1.97, "bonded": "N to 2 Al; O to 2 Al"}, "top": {"eV_against_the_top_on_the_structures_mesh": 0.0, "parting_N1–H3_Å": 1.43, "forming_H3–O4_Å": 1.15, "bonded": "N to 2 Al; O to 2 Al"}, "after": {"eV_against_the_top_on_the_structures_mesh": -0.04, "parting_N1–H3_Å": 1.84, "forming_H3–O4_Å": 1.02, "bonded": "N to 2 Al; O to 2 Al"}}, "at_the_top": {"bonds_to_the_slab_Å": {"N1–Al(s)": [1.89, 1.92], "O4–Al(s)": [1.86, 1.88]}, "own_bonds_Å": {"N1–H2": 1.02, "H3–O4": 1.15}, "bader_charge_e": -2.49, "bader_charges_e": {"N1": -1.83, "H2": 0.34, "H3": 0.55, "O4": -1.55}, "work_function_eV": {"clean": 3.87, "with_it": 3.97}, "largest_move_of_a_slab_atom_Å": 0.4, "wavenumbers_cm-1": "722i 227 369 420 491 527 671 769 835 1327 1447 3387", "structure_Å": "N1 0.00 0.00 1.41; H2 0.62 0.19 2.21; H3 -1.36 -0.37 1.66; O4 -2.45 -0.66 1.45; Al(s) -0.32 1.32 0.05; Al(s) 0.50 -1.25 0.09; Al(s) -2.36 -2.01 0.18; Al(s) -2.94 0.59 0.14"}}, "run_times": ["a search for a fragment's poses with the learned potential PET-MAD (93 atoms): 113 s on 16 vCPUs (Intel Xeon).", "a search for a step's saddles with the learned potential PET-MAD (94 atoms): 1,091 s on 16 vCPUs (AMD EPYC).", "rev-vdW-DF2 search for a saddle and its ends in our DFT code, with the learned potential PET-MAD choosing the steps (94 atoms): 455 s on 16 vCPUs (Intel Xeon).", "rev-vdW-DF2 relaxation of a slab in our DFT code (90 atoms): 31 s on 16 vCPUs (AMD EPYC).", "rev-vdW-DF2 single point on a slab in our DFT code, with a search for lower electronic states, 3 runs (90 to 94 atoms): 43 to 650 s each on 16 vCPUs (Intel Xeon).", "r²SCAN+rVV10 single point on a slab in our DFT code, with a search for lower electronic states, 2 runs (90 to 94 atoms): 135 to 332 s each on 16 vCPUs (AMD EPYC, Intel Xeon).", "optB88-vdW single point on a slab in our DFT code, with a search for lower electronic states, 2 runs (90 to 94 atoms): 32 to 102 s each on 16 vCPUs (AMD EPYC, Intel Xeon).", "RPBE single point on a slab in our DFT code, with a search for lower electronic states, 2 runs (90 to 94 atoms): 42 to 73 s each on 16 vCPUs (AMD EPYC, Intel Xeon).", "searches for saddles and their ends with a learned potential, and not DFT (94 atoms): 20 s on one shared H100.", "rev-vdW-DF2 force constants of an adsorbate by finite differences in our DFT code (94 atoms): 581 s on 16 vCPUs (Intel Xeon)."]}